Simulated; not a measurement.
{"formula": "K7O2I3", "space_group": "Cmmm", "property": "orbital make-up of the electronic states", "method": {"name": "r²SCAN+rVV10, with Löwdin's projections of the states", "program": "our DFT code", "known_error": "In our tests on 61 crystals, our DFT code and VASP agreed within 0.05 eV on a centre and 1 point on a share nine times in ten, but another choice of orbitals often changes a share by 10 to 60% of itself, and typically moves a centre by 0.1 eV, or by 0.3 for an early metal's d and 0.7 for a metal's p."}, "notes": ["Our DFT code projects the states on free atoms' orbitals, made orthogonal by Löwdin's method, and our own script averages over energy, so counts and shares are approximate.", "A shell's centre is the mean energy of the middle 80% of its filled states, over all its element's atoms, and its marks are the means around their 10% and 90% points. Its count includes its share of the bonds, so a formally empty shell has one too.", "What a shell has below the lowest energy that is counted, as in the 2s bands of N, O and F, is left out, so its count can be short.", "Energies are from the valence-band top, and states are counted down to −12 eV, or −17 for K 3p. A shell may have gaps between its marks, so its centre is a mean and needn't be a level. Weight in a distant band can pull a mark far out, and the centre too.", "The shares of the highest filled and the lowest empty state are means over any states that are degenerate with them. Those within 0.3 eV can differ, since a flatter band nearby can outweigh that state.", "These states are calculated without spin–orbit coupling, which would split I 5p.", "The remaining notes are on the crystal's structure and ground state.", "The gap in r²SCAN+rVV10 is typically 20 to 30% too narrow, by our tests."], "caution": "Some of these results are doubtful; see the notes after them.", "values": {"filled_shells": {"K 3p": {"electrons_per_atom": 6.0, "centre_eV": -14.18, "lower_mark_eV": -14.8, "upper_mark_eV": -13.5}, "O 2p": {"electrons_per_atom": 5.4, "centre_eV": -0.51, "lower_mark_eV": -0.8, "upper_mark_eV": -0.2}, "I 5p": {"electrons_per_atom": 5.7, "centre_eV": -3.63, "lower_mark_eV": -4.0, "upper_mark_eV": -3.0}}, "shares_within_0.3_eV_of_the_valence_band_top_percent": {"O 2p": 93, "the rest": 7}, "shares_within_0.3_eV_of_the_conduction_band_bottom_percent": {"I 5p": 2, "O 2p": 2, "the rest": 96}, "shares_of_the_highest_filled_state_percent": {"O 2p": 94, "the rest": 5}, "shares_of_the_lowest_empty_state_percent": {"the rest": 100}}, "structure": {"cell": {"a": 5.296, "b": 27.196, "c": 5.172}, "sites": [["K", "2a", 0, 0, 0], ["K", "4i", 0, 0.1901, 0], ["K", "4i", 0, 0.4042, 0], ["K", "4j", 0, 0.0962, 0.5], ["O", "4i", 0, 0.0974, 0], ["I", "2c", 0.5, 0, 0.5], ["I", "4j", 0, 0.3121, 0.5]], "relaxed_in": "r²SCAN+rVV10", "starting_structure": "a calculated one from the Alexandria database"}, "ground_state": {"method": "r²SCAN+rVV10", "program": "our DFT code", "energy_above_hull_meV_per_atom": 14, "magnetic_order": "none"}, "notes_on_the_results": {"notes": ["The highest energy at which K 3p holds most of the states is −12.99 eV, and the next band begins 8.70 eV above that.", "The rest of the states lies in shells that aren't named, such as most elements' outer s, or in no orbital, as between the atoms. At the conduction-band bottom it is so large that the named shells are a poor description. Most metals' empty p shells aren't projected on, so their neighbours' counts and shares take in part of that weight.", "The remaining notes are on the crystal's structure and ground state.", "The crystal's strongest bonds, judged by their lengths, formed layers before its relaxation, and now form a three-dimensional network."]}, "run_times": {"this_property": ["Our DFT code, r²SCAN+rVV10 single point with density of states (12 atoms, 5×5×5 k-mesh, 11×11×11 k-mesh for the density of states): 23 s on 16 vCPUs (AMD EPYC)."]}}